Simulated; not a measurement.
{"formula": "Mg8AuZn2", "space_group": "Immm", "property": "Bader charges", "method": {"name": "r²SCAN, with Bader's analysis of the density", "program": "our DFT code", "known_error": "In our tests on over 100 crystals, our DFT code's and VASP's mean charges of an element differed by 0.01 e in the median, and by about 0.3 e at most, in perchlorates, where our DFT code's match a calculation with all the electrons."}, "notes": ["Sites are numbered by element in the order of the structure's list, and are given only where an element's atoms differ by 0.05 e or more.", "A Bader charge is not an oxidation state: in a salt it's usually smaller, and in an alloy it also counts how the atoms share the space.", "Our own script averages the atoms' charges, and gives any maximum of the density on a bond between two like atoms of a non-metal or metalloid to those atoms.", "Electrons between the atoms, as in an electride, count as an atom's unless the density has a maximum there.", "The values leave out spin–orbit coupling."], "values": {"mean_charges_e": {"Mg": 1.41, "Au": -4.36, "Zn": -3.46}, "charges_of_unlike_sites_e": {"Mg1": 1.39, "Mg2": 1.38, "Mg3": 1.44}, "mean_basin_volumes_Å3": {"Mg": 7.9, "Au": 55.7, "Zn": 47.7}}, "structure": {"cell": {"a": 4.544, "b": 7.007, "c": 13.475}, "sites": [["Mg", "4g", 0, 0.2852, 0], ["Mg", "4i", 0, 0, 0.1596], ["Mg", "8l", 0, 0.2273, 0.3462], ["Au", "2b", 0, 0.5, 0.5], ["Zn", "4j", 0.5, 0, 0.3165]], "relaxed_in": "r²SCAN", "starting_structure": "a calculated one from the Alexandria database"}, "ground_state": {"method": "r²SCAN", "program": "our DFT code", "energy_above_hull_meV_per_atom": 40, "magnetic_order": "none"}, "run_times": {"this_property": ["Our DFT code, r²SCAN single point with Bader charges (11 atoms, 432 k-points): 52 s on 4 vCPUs (Intel Xeon)."]}}